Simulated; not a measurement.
{"material": "amorphous Si₅₂Li₃₅Al₁₃ oxide", "family": "silicate glasses and oxynitrides", "design": {"base": "Si", "second": "Al", "second_percent": 13, "third": "Li", "third_percent": 35, "fourth": null, "fourth_percent": 0, "nitrogen": 0}, "nominal_atomic_percent": {"Al": 5.39, "Li": 14.52, "O": 58.51, "Si": 21.58}, "method": "One cell of this glass, which learned potentials quenched from the melt and DFT then relaxed. One cell's values scatter about the glass's. Springs kept the hot anions from pairing. So fast a quench leaves more disorder than a real glass has, and the composition may really crystallise or unmix. VASP then calculated the cells in r²SCAN+rVV10 at one k-point, without spin. A cell counts as relaxed if no force is over 0.15 eV/Å. A learned potential proposes how the ions follow a strain or a field, and directions in which it slides are pinned. That can leave one cell's modulus a fifth too high. The moduli are Voigt's averages, an upper bound. Neighbours are counted within 1.32 times the cation's usual distance to its three nearest anions, and their means are over the cations. The mean bond length averages each kind of bond's median. The formation energy is from the elements' crystals and molecules, whose runs had their own cutoff and k-meshes, with no correction. The electrons' responses are plain r²SCAN's. The spectrum is of independent electrons on a finer mesh, with the empty bands raised by HSE06's shift. Tauc's line is fitted where α is 30,000 to 200,000 per cm, and no gap is given where it ends well below the cells' lowest transitions. The index is at 633 nm, from ε∞ in a finite field, with that spectrum's dispersion.", "check_against_measurements": {"summary": "Against measurements on dense films and bulk glasses of oxides and oxynitrides, this method's mean error, and its root-mean-square error in a change, were: density 1% low and 5% (45 cases); Young's modulus 18% low and 21% (29 cases); index 1% high and 3% (34 cases); dielectric constant κ 3% low and 37% (76 cases); Tauc gap 13% low and 23% (31 cases, and 1 with no value). Over amorphous materials of all sorts, they were 1% high and 2% for 50 bond lengths, and 1% high and 13% for 53 coordination numbers. No formation energy or thermal conductivity was compared.", "properties": {"density": {"bar": "met", "least_change_taken_as_resolved": "12%"}, "Young's modulus": {"bar": "missed, with an error in a change of 21% (23% among films), against a bar of 11% and 64% for predicting no change", "least_change_taken_as_resolved": "26%"}, "refractive index": {"bar": "missed, with an error in a change of 4.1% among films, against a bar of 3.5% and 19% for predicting no change", "least_change_taken_as_resolved": "7%"}, "dielectric constant κ": {"bar": "missed, with an error in a change of 37% (45% among films), against a bar of 15% and 90% for predicting no change", "least_change_taken_as_resolved": "45%"}, "Tauc gap": {"bar": "missed, with an error in a change of 23%, against a bar of 9% and 39% for predicting no change", "least_change_taken_as_resolved": "26%"}, "mean bond length": {"bar": "missed, with an error in a change of 2.7% among films, against a bar of 2% and 22% for predicting no change", "least_change_taken_as_resolved": "4%"}, "mean coordination number": {"bar": "missed, with an error in a change of 13% (15% among films), against a bar of 10% and 69% for predicting no change", "least_change_taken_as_resolved": "17%"}}}, "atoms_in_the_cell": {"Al": 5, "Li": 15, "O": 59, "Si": 22}, "density_g_per_cm3": 2.432, "youngs_modulus_gpa": 71.626, "mean_coordination": 3.976, "mean_bond_length_angstrom": 1.781, "formation_energy_ev_per_atom": -2.872, "bulk_modulus_gpa": 40.611, "shear_modulus_gpa": 29.694, "failures": [], "structure_from_the_learned_potential": {"cubic_cell_side_angstrom": 10.749, "positions_angstrom": {"Al": [[7.245, 7.662, 0.261], [1.739, 4.487, 7.519], [6.089, 7.591, 6.12], [1.928, 4.724, 0.061], [3.83, 0.677, 8.58]], "Li": [[3.631, 8.681, 4.84], [7.044, 4.655, 7.367], [7.159, 5.208, 2.515], [9.256, 5.798, 10.118], [4.128, 6.9, 0.007], [9.029, 9.511, 6.561], [9.785, 0.736, 9.901], [4.615, 5.835, 8.206], [1.765, 2.448, 5.431], [4.139, 3.658, 9.478], [0.681, 0.849, 7.585], [3.022, 0.605, 3.239], [9.686, 8.942, 10.009], [7.041, 8.067, 3.282], [3.442, 0.697, 5.684]], "O": [[2.326, 9.842, 4.055], [9.855, 6.327, 4.869], [2.322, 10.51, 8.31], [9.321, 5.13, 2.732], [7.424, 6.449, 6.306], [0.13, 4.533, 0.102], [9.223, 4.838, 6.845], [5.312, 3.159, 5.389], [6.662, 0.751, 4.257], [5.455, 7.842, 7.728], [4.088, 1.729, 7.241], [2.491, 3.321, 0.992], [5.397, 2.601, 2.837], [7.041, 5.911, 0.788], [6.924, 0.893, 1.622], [4.068, 4.686, 3.713], [5.282, 4.085, 7.828], [8.663, 10.396, 2.882], [5.075, 10.275, 8.897], [3.005, 3.947, 6.456], [9.365, 7.878, 2.908], [7.393, 1.854, 8.708], [8.821, 10.389, 0.167], [7.116, 8.879, 1.551], [1.194, 9.736, 10.473], [7.929, 2.918, 3.178], [4.664, 6.833, 5.44], [0.719, 1.861, 10.617], [8.715, 2.354, 6.539], [7.308, 0.106, 6.681], [6.936, 8.866, 5.159], [6.432, 3.29, 0.147], [3.511, 7.09, 3.238], [0.508, 3.227, 7.057], [3.186, 2.124, 4.222], [5.684, 8.017, 10.285], [8.696, 7.49, 10.139], [4.778, 10.158, 5.603], [2.406, 0.56, 1.414], [10.376, 9.632, 4.701], [3.362, 8.305, 9.348], [1.282, 0.609, 5.895], [3.405, 1.702, 9.939], [9.746, 7.597, 6.997], [4.914, 5.352, 10.053], [9.554, 0.324, 8.009], [7.616, 4.564, 9.312], [10.133, 3.457, 4.658], [1.156, 6.06, 7.045], [1.415, 8.584, 6.139], [2.357, 4.537, 9.14], [0.886, 6.638, 2.864], [0.275, 9.838, 2.139], [9.068, 2.63, 10.497], [2.533, 6.136, 0.883], [0.836, 8.208, 8.613], [10.326, 2.798, 2.081], [2.468, 8.568, 1.58], [6.149, 6.403, 3.384]], "Si": [[2.312, 7.063, 2.175], [9.426, 3.531, 3.2], [9.88, 9.429, 3.176], [7.87, 10.314, 1.42], [10.47, 3.022, 0.477], [4.404, 3.13, 4.019], [9.011, 6.338, 6.243], [7.632, 2.966, 9.834], [6.754, 1.745, 2.987], [0.665, 7.557, 7.137], [9.866, 3.447, 6.283], [10.091, 6.478, 3.3], [2.334, 1.862, 0.363], [4.989, 8.692, 9.015], [1.606, 9.874, 1.283], [2.001, 9.187, 9.155], [4.683, 6.175, 3.949], [1.213, 9.94, 5.182], [8.258, 1.122, 7.512], [4.442, 3.246, 6.771], [6.362, 4.92, 10.479], [6.329, 10.394, 5.409]]}}, "structure_relaxed_by_dft": {"cubic_cell_side_angstrom": 10.713, "positions_angstrom": {"Al": [[7.201, 7.584, 0.249], [1.745, 4.52, 7.47], [5.983, 7.593, 6.155], [1.947, 4.746, 0.013], [3.854, 0.65, 8.49]], "Li": [[3.625, 8.665, 4.879], [6.968, 4.686, 7.405], [7.204, 5.104, 2.549], [9.225, 5.804, 10.003], [4.154, 6.829, 0.164], [8.847, 9.304, 6.085], [9.95, 0.589, 10.044], [4.475, 5.77, 8.337], [1.784, 2.473, 5.416], [4.152, 3.602, 9.5], [0.686, 0.858, 7.612], [3.002, 0.646, 3.194], [9.225, 9.064, 9.515], [6.961, 8.024, 3.318], [3.47, 0.657, 5.599]], "O": [[2.365, 9.865, 4.102], [9.533, 6.455, 4.75], [2.328, 10.466, 8.25], [9.373, 5.087, 2.684], [7.293, 6.432, 6.399], [0.159, 4.514, 0.04], [9.134, 4.808, 6.739], [5.322, 3.264, 5.38], [6.619, 0.785, 4.308], [5.276, 7.743, 7.746], [4.127, 1.695, 7.146], [2.565, 3.347, 0.921], [5.451, 2.695, 2.85], [7.092, 5.845, 0.825], [6.812, 0.824, 1.675], [4.0, 4.727, 3.688], [5.231, 4.061, 7.87], [8.54, 10.256, 2.91], [5.071, 10.204, 8.876], [2.991, 3.926, 6.419], [9.661, 7.886, 2.624], [7.383, 1.799, 8.684], [8.682, 10.319, 0.168], [7.046, 8.755, 1.575], [1.135, 9.805, 10.421], [7.988, 2.857, 3.143], [4.584, 6.919, 5.344], [0.793, 1.86, 10.551], [8.798, 2.243, 6.559], [7.385, 0.044, 6.679], [6.973, 8.811, 5.182], [6.469, 3.208, 0.205], [3.647, 7.138, 3.024], [0.515, 3.262, 7.088], [3.232, 2.133, 4.205], [5.613, 7.943, 10.303], [8.541, 7.468, 9.926], [4.815, 10.045, 5.675], [2.515, 0.567, 1.35], [10.348, 9.576, 4.621], [3.288, 8.311, 9.44], [1.194, 0.662, 5.87], [3.458, 1.715, 9.829], [9.662, 7.573, 6.947], [4.91, 5.265, 10.154], [9.58, 0.25, 8.159], [7.611, 4.496, 9.307], [10.151, 3.437, 4.649], [1.102, 6.053, 6.96], [1.371, 8.586, 6.124], [2.422, 4.63, 9.063], [1.014, 6.432, 3.092], [0.237, 10.259, 2.141], [9.084, 2.564, 10.484], [2.445, 6.163, 0.864], [0.802, 8.177, 8.59], [10.403, 2.777, 2.063], [2.117, 8.542, 1.692], [6.205, 6.306, 3.432]], "Si": [[2.269, 7.022, 2.204], [9.479, 3.494, 3.173], [9.903, 9.462, 3.067], [7.756, 10.212, 1.437], [10.488, 3.005, 0.451], [4.413, 3.19, 4.01], [8.872, 6.329, 6.213], [7.644, 2.89, 9.823], [6.745, 1.744, 3.004], [0.612, 7.551, 7.108], [9.853, 3.416, 6.273], [10.114, 6.456, 3.26], [2.411, 1.875, 0.312], [4.907, 8.628, 9.045], [1.531, 9.949, 1.267], [1.943, 9.181, 9.138], [4.687, 6.191, 3.888], [1.19, 9.944, 5.175], [8.321, 1.038, 7.562], [4.435, 3.247, 6.756], [6.383, 4.837, 10.509], [6.353, 10.35, 5.438]]}}, "run_times": ["melt and quench on the learned potential PET-MAD-S 1.6 (with VASP's single points, to correct its pressure), 6 runs (99 to 101 atoms): 3,367 to 5,909 s each on 4 vCPUs (AMD EPYC, Intel Xeon).", "r²SCAN+rVV10 relaxation in VASP, 6 runs (99 to 101 atoms): 279 to 900 s each on 16 vCPUs (AMD EPYC).", "r²SCAN response to a field in VASP, 4 runs (99 to 101 atoms): 747 to 1,358 s each on 16 vCPUs (AMD EPYC).", "r²SCAN+rVV10 force constants in VASP, 4 runs (99 to 101 atoms): 443 to 1,631 s each on 16 vCPUs (AMD EPYC, Intel Xeon).", "r²SCAN+rVV10 elastic constants in VASP, 6 runs (99 to 101 atoms): 659 to 884 s each on 16 vCPUs (AMD EPYC, Intel Xeon).", "HSE06 levels in VASP, 4 runs (99 to 101 atoms): 108 to 124 s each on 16 vCPUs (AMD EPYC).", "r²SCAN optical spectrum in VASP, 4 runs (99 to 101 atoms): 397 to 581 s each on 16 vCPUs (AMD EPYC, Intel Xeon)."]}